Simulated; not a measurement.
{"formula": "HgCl", "space_group": "I4/mmm", "property": "the electronic and static permittivities, Born charges and optical vibrations at Γ", "method": {"name": "the dielectric response, starting from the crystal as relaxed in r²SCAN0", "program": "our DFT code", "run_in": "r²SCAN0", "as_run": ["Our DFT code calculated the response to a field and the vibrations at Γ by perturbation theory in r²SCAN0, for the relaxed crystal."], "by_quantity": ["birefringence: r²SCAN0, of the electrons alone, at long wavelengths; in size", "refractive index: r²SCAN0, of the electrons alone, at long wavelengths"], "in_general": "Perturbation theory gives the electronic permittivity and, except in most magnets, the Born charges. Where it can't take the ground state's functional, another stands in. Harmonic vibrations give the ions' part. Against measurements, r²SCAN's electronic permittivity was typically 5% off (HSE06's 2%), at worst 31% high or 66% low, and the top frequency 3%. Across 120 crystals, r²SCAN's static permittivity was typically 4% off below 20, and 21% above. Our DFT code gives the electrons' response and force constants. A repeat uses VASP. Our own scripts take slopes where runs give only forces or Berry phases, impose symmetry and sum rules, find the modes, and apply Gonze and Lee's formulas."}, "notes": ["Our DFT code calculated the response to a field and the vibrations at Γ by perturbation theory in r²SCAN0, for the relaxed crystal."], "values": {"electronic_permittivity": 4.11, "static_permittivity": 12.2, "refractive_index": 2.027, "birefringence": 0.518, "lowest_optical_vibration_at_Γ_in_cm⁻¹": 40, "highest_vibration_at_Γ_without_the_longitudinal_shift_in_cm⁻¹": 282, "highest_vibration_at_Γ_with_the_longitudinal_shift_in_cm⁻¹": 297}, "structure": {"cell": {"a": 4.544, "c": 11.009}, "sites": [["Hg", "4e", 0, 0, 0.1159], ["Cl", "4e", 0, 0, 0.3355]], "relaxed_in": "r²SCAN0", "starting_structure": "a measured one from the Crystallography Open Database"}, "notes_on_the_results": {"notes": ["Electronic permittivity ε∞, with the ions held: 3.39 in the plane of a and b and 5.56 along c, with a mean of 4.11. Well below the gap and above the vibrations, the mean gives a refractive index of 2.027, and the birefringence is 0.518, with the higher index for a field along c.", "Born charges in e, as means over directions: Hg +1.58 (principal values +1.21, +1.21 and +2.33), Cl −1.58 (principal values −2.33, −1.21 and −1.21).", "Static permittivity, with the ions free and the cell held: 14.3 in the plane of a and b and 8.15 along c, with a mean of 12.2. Of the 8.13 that the ions add to the mean, 7.27 comes from the vibration at 62 cm⁻¹ (kinetic energy 85% Cl and 15% Hg) and 0.86 from that at 245 cm⁻¹ (85% Cl and 15% Hg). The polar vibrations' mean frequency, weighted by what each adds and taken over inverse squares, is 65 cm⁻¹.", "Optical vibrations at Γ, without the longitudinal shift, in cm⁻¹: 40 (×2), 62* (×2), 132 (×2), 165, 245*, 282. Those marked * are infrared-active. The lowest one's kinetic energy is 97% Hg, and the highest one's 73% Cl and 27% Hg. With the field that a long polar wave brings, the highest frequency in any direction is 297 cm⁻¹, and that vibration's kinetic energy is 85% Cl and 15% Hg."]}, "run_times": {"this_calculation": ["Our DFT code, r²SCAN0 DFPT Γ-point phonons with their ground state (4 atoms, 75 k-points): 79 s on 16 vCPUs (Intel Xeon).", "Our DFT code, r²SCAN0 single point (4 atoms, 32 k-points): 6 s on 16 vCPUs (AMD EPYC).", "Our DFT code, r²SCAN0 DFPT permittivity and Born charges with their ground state, 2 runs (4 atoms): 51 s (32 k-points) and 96 s (75 k-points) on 16 vCPUs.", "Together these used 62 vCPU-minutes."]}}